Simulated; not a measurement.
{"formula": "Zr6AlSe2", "space_group": "Pnnm", "property": "electric field gradients and quadrupole couplings", "method": {"name": "r²SCAN", "program": "dft", "known_error": "In our tests on 74 crystals, 83 quadrupole couplings of various elements lay typically 10% from the measured ones, and within 25% four times in five, though small ones can be far off."}, "notes": ["The gradients are for atoms at rest. Vzz is the tensor's principal value of largest size. A coupling is the size of eQVzz/h, for the isotope's tabulated quadrupole moment Q (Stone, IAEA, INDC(NDS)-0833, 2021). A site's number counts its element's sites in the structure's order."], "caution": "Some of these results are doubtful; see the notes after them.", "values": {"sites": {"Zr1": {"Vzz_1e21_V_per_m2": -4.45, "asymmetry": 0.5, "isotope": "91Zr", "quadrupole_coupling_size_MHz": 18.9, "highest_NQR_line_MHz": 5.44}, "Zr2": {"Vzz_1e21_V_per_m2": 6.53, "asymmetry": 0.81, "isotope": "91Zr", "quadrupole_coupling_size_MHz": 27.8, "highest_NQR_line_MHz": 7.58}, "Zr3": {"Vzz_1e21_V_per_m2": 2.06, "asymmetry": 0.99, "isotope": "91Zr", "quadrupole_coupling_size_MHz": 8.76, "highest_NQR_line_MHz": 2.32}, "Zr4": {"Vzz_1e21_V_per_m2": 3.04, "asymmetry": 0.32, "isotope": "91Zr", "quadrupole_coupling_size_MHz": 12.9, "highest_NQR_line_MHz": 3.8}, "Zr5": {"Vzz_1e21_V_per_m2": -2.38, "asymmetry": 0.67, "isotope": "91Zr", "quadrupole_coupling_size_MHz": 10.1, "highest_NQR_line_MHz": 2.83}, "Zr6": {"Vzz_1e21_V_per_m2": -9.18, "asymmetry": 0.13, "isotope": "91Zr", "quadrupole_coupling_size_MHz": 39.1, "highest_NQR_line_MHz": 11.7}, "Al": {"Vzz_1e21_V_per_m2": -1.18, "asymmetry": 0.65, "Vzz_axis": "at 44° to its shortest bond (to Zr)", "isotope": "27Al", "quadrupole_coupling_size_MHz": 4.19, "highest_NQR_line_MHz": 1.17}, "Se1": {"Vzz_1e21_V_per_m2": -2.26, "asymmetry": 0.57}, "Se2": {"Vzz_1e21_V_per_m2": -1.0, "asymmetry": 0.72}}}, "structure": {"cell": {"a": 12.842, "b": 15.711, "c": 3.716}, "sites": [["Zr", "4g", 0.026, 0.1067, 0], ["Zr", "4g", 0.082, 0.5736, 0], ["Zr", "4g", 0.3141, 0.7089, 0], ["Zr", "4g", 0.3511, 0.4773, 0], ["Zr", "4g", 0.3845, 0.9196, 0], ["Zr", "4g", 0.4029, 0.2433, 0], ["Al", "4g", 0.2556, 0.0869, 0], ["Se", "4g", 0.059, 0.2892, 0], ["Se", "4g", 0.189, 0.8498, 0]], "relaxed_in": "r²SCAN", "starting_structure": "a guess, made by putting other elements into another crystal's structure, and relaxing or resizing it with learned potentials"}, "ground_state": {"method": "r²SCAN", "program": "dft", "energy_above_hull_meV_per_atom": 0, "magnetic_order": "none"}, "notes_on_the_results": {"notes": ["By Löwdin's projections, Al's p orbital along the axis of Vzz holds 0.93 electrons, and the two across it 0.86 each on average. These counts move charge from anions to cations, so they compare only between sites with like neighbours, and to about 0.03 electron. In our tests an imbalance of under 0.2 electron followed the gradient poorly.", "At Zr1, Zr2, Zr3, Zr4, Zr5, Zr6, Se1 and Se2, a coarser mesh of k-points may change the gradient by up to a quarter, or by 0.04 × 10²¹ V/m² where it is small.", "Where the asymmetry is near 1, Vzz's sign and axis say little."]}, "run_times": {"this_property": ["r²SCAN single point with electric field gradients, 2 runs (36 atoms): 45 s (84 k-points) and 93 s (144 k-points) on 16 vCPUs (Intel Xeon).", "r²SCAN single point (36 atoms, 120 k-points): 2.6 min on 16 vCPUs (Intel Xeon).", "Together these used 79 vCPU-minutes."]}}